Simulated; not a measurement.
{"formula": "PtOF2", "space_group": "Pca2_1", "property": "point defect", "of": {"defect": "N on O's site"}, "method": {"name": "HSE06 supercell at one k-point, with the atoms held where r²SCAN+rVV10 left them after a search in PBEsol, and corrected for its size", "program": "VASP 6.6.1, with our DFT code for the band gap and the permittivities, and pydefect 0.10.1 for the correction"}, "notes": ["Charges from +1 to −1 were calculated, in a supercell of 64 atoms whose images lie 9.8 Å apart. There, at one mean-value k-point, away from Γ, VASP relaxed ten defect structures with PBEsol, and then, with r²SCAN+rVV10, the best at each charge that the defect held. A relaxation stops, often at its first step in the second functional, once it is predicted to gain under 4 meV more in the first or 8 meV in the second, and that gain is counted. One that runs out of steps may have up to 50 meV left. The size correction (after Kumagai and Oba) uses a static permittivity of 4.4 to 8.6 by axis.", "In such a compound of Pt, HSE06's gap may be too wide as well as too narrow, and the levels' depths err with it.", "The remaining notes are on the crystal's structure and ground state.", "With spin–orbit coupling a gap in r²SCAN+rVV10 is usually too narrow, so it needn't be nearer the real one than the gap without."], "caution": "Some of these results are doubtful; see the notes after them.", "structure": {"cell": {"a": 4.895, "b": 7.478, "c": 4.938}, "sites": [["Pt", "4a", 0.007, 0.1625, 0], ["O", "4a", 0.1461, 0.0721, 0.3508], ["F", "4a", 0.1541, 0.3816, 0.1218], ["F", "4a", 0.1644, 0.7339, 0.1675]], "relaxed_in": "r²SCAN+rVV10", "starting_structure": "a calculated one from the Open Quantum Materials Database"}, "values": {"host_band_gap_eV": 2.42, "stable_charges": [0], "further_charges_may_be_stable": true, "transition_levels": []}, "ground_state": {"method": "r²SCAN+rVV10", "program": "our DFT code", "energy_above_hull_meV_per_atom": 40, "magnetic_order": "none"}, "notes_on_the_results": {"notes": ["VASP then ran HSE06 on three of the defect's structures and on the perfect cell, with the atoms held. Those are the states that were stable in r²SCAN or might become so, and the hybrid hasn't tested any other charge. The valence-band top is the perfect cell's highest level, moved by r²SCAN's step from its k-point to the true top, and the gap of 2.4 eV is HSE06's by our DFT code. These values leave out spin–orbit coupling, which narrows the ground state's gap by 0.18 eV.", "The defect is neutral at every Fermi level, with no level found in the gap. No positive state was found to be stable in the gap (though the crossing (+1/0) lies only 0.05 eV inside the valence band). No negative state was found to be stable in the gap (though the crossing (0/−1) lies only 0.22 eV inside the conduction band).", "Counting from the valence-band top, the study from r²SCAN+rVV10's energies, in the same gap, has (+1/0) at 0.65 eV.", "At a charge of 0, with one unpaired electron and 73% of the atoms' spin on one N, it has 3 Pt at 1.94 to 2.00 Å, where O had 3 Pt at 1.97 to 2.04 Å.", "Not every starting structure settled in the search for a distortion that traps a hole at a charge of −1, so a lower state at a charge of 0 may have been missed.", "In our runs such a defect very seldom keeps an odd electron at every Fermi level, so another stable charge and its level may well have been missed. Only the nearest neighbours are listed, so longer bonds may be left out.", "The remaining notes are on the crystal's structure and ground state.", "In our tests on compounds of Rh, Ir, Pd, Pt or Au with oxygen or a halogen, so narrow a gap in r²SCAN+rVV10 was typically 45 to 65% narrower than HSE06's, which may itself be too wide."], "on_the_method": {"known_error": "Only two deep acceptors' levels were checked, which were 0.06 and 0.13 eV deeper than measured."}}, "run_times": {"this_property": ["Our DFT code, r²SCAN single point, 2 runs (16 atoms): 10 s (75 k-points) and 19 s (216 k-points) on 4 vCPUs (AMD EPYC).", "Our DFT code, r²SCAN single point with band energies (16 atoms, 75 k-points, bands at 95 k-points): 14 s on 16 vCPUs (AMD EPYC).", "Our DFT code, r²SCAN single point with band energies (16 atoms, 75 k-points, bands at 28 k-points): 15 s on 4 vCPUs (AMD EPYC).", "Our DFT code, HSE06 single point with band energies (16 atoms, 96 k-points, bands at 1 k-point): 93 s on 16 vCPUs (AMD EPYC).", "Our DFT code, r²SCAN single point with band energies (16 atoms, 96 k-points, bands at 4 k-points): 16 s on 4 vCPUs (AMD EPYC).", "Our DFT code, r²SCAN DFPT Γ-point phonons, permittivity and Born charges with their ground state (16 atoms, 150 k-points, further k-points of its own for the field's response): 90 s on 16 vCPUs (AMD EPYC).", "pydefect, finite-size charge corrections, 10 runs: 2 to 4 s each on 4 vCPUs, summing to 23 s.", "Its runs, timed or not, include those on the perfect crystal, and the semilocal search for the defect's structures."]}}